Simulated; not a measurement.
{"formula": "RbMgAsI6", "space_group": "P312", "property": "point defect", "of": {"defect": "Ge on As's site"}, "method": {"name": "HSE06 supercell at one k-point, with the atoms held where r²SCAN+rVV10 left them after a search in PBEsol, and corrected for its size", "program": "VASP 6.6.1, with our DFT code for the band gap and the permittivities, and pydefect 0.10.1 for the correction", "known_error": "Twenty donors' levels were 0.13 eV from measured ones on average, but the eight deeper than 0.1 eV were 0.3 off and the worst 1.2; it binds localised holes less deeply than our study in r²SCAN, by up to 2 eV in the widest gaps."}, "notes": ["Charges from +1 to −1 were calculated, in a supercell of 54 atoms whose images lie 12.9 Å apart. There, at one mean-value k-point, away from Γ, VASP relaxed nine defect structures with PBEsol, and then, with r²SCAN+rVV10, the best at each charge that the defect held. A relaxation stops, often at its first step in the second functional, once it is predicted to gain under 4 meV more in the first or 8 meV in the second, and that gain is counted. One that runs out of steps may have up to 50 meV left. The size correction (after Kumagai and Oba) uses a static permittivity of 5.6 to 13.1 by axis.", "Only the nearest neighbours are listed, so longer bonds may be left out.", "The remaining notes are on the crystal's structure and ground state.", "The gap of a halide in r²SCAN+rVV10 is typically 25 to 35% too narrow, by our tests.", "With spin–orbit coupling a gap in r²SCAN+rVV10 is usually too narrow, so it needn't be nearer the real one than the gap without."], "caution": "Some of these results are doubtful; see the notes after them.", "structure": {"cell": {"a": 7.432, "c": 7.933}, "sites": [["Rb", "1a", 0, 0, 0], ["Mg", "1d", "1/3", "2/3", 0.5], ["As", "1f", "2/3", "1/3", 0.5], ["I", "6l", 0.3695, 0.003, 0.7104]], "relaxed_in": "r²SCAN+rVV10", "starting_structure": "a calculated one from the Alexandria database"}, "values": {"host_band_gap_eV": 3.22, "stable_charges": [1, 0, -1], "transition_levels": [{"charges": "+1/0", "above_valence_band_eV": 0.61, "below_conduction_band_eV": 2.61}, {"charges": "0/-1", "above_valence_band_eV": 1.17, "below_conduction_band_eV": 2.05}]}, "ground_state": {"method": "r²SCAN+rVV10", "program": "our DFT code", "energy_above_hull_meV_per_atom": 56, "magnetic_order": "none"}, "notes_on_the_results": {"notes": ["VASP then ran HSE06 on four of the defect's structures and on the perfect cell, with the atoms held. Those are the states that were stable in r²SCAN or might become so, and the hybrid hasn't tested any other charge. The valence-band top is the perfect cell's highest level, moved by r²SCAN's step from its k-point to the true top, and the gap of 3.2 eV is HSE06's by our DFT code. These values leave out spin–orbit coupling, which narrows the ground state's gap by 0.27 eV.", "As the Fermi level rises through the gap, the defect's charge goes from +1 to 0, then −1. (+1/0) lies 0.61 eV above the valence-band top and 2.61 eV below the conduction-band bottom. (0/−1) lies 1.17 eV above the valence-band top and 2.05 eV below the conduction-band bottom.", "Counting from the valence-band top, the study from r²SCAN+rVV10's energies, in the same gap, has (+1/0) unsettled at 0.26 eV; (0/−1) at 1.53 eV. That study's energy at a charge of 0 isn't plain r²SCAN's, whose self-interaction tends to spread a carrier. The trapped hole's energy is taken from its orbital, as calculated in the same structure without that carrier.", "At a charge of −1, it has 6 I at 2.99 Å, where As had 6 I at 2.88 Å. At a charge of 0, with one unpaired electron and 93% of the atoms' spin on one Ge and six I, it has 6 I at 2.87 Å, where As had 6 I at 2.88 Å. At a charge of +1, it has 6 I at 2.77 Å, where As had 6 I at 2.88 Å.", "With self-interaction taken out, the study in r²SCAN traps a hole 1.53 eV from the valence-band top, at a charge of 0. Methods can differ by half an eV or more on such a carrier, even on one structure.", "In the study in r²SCAN, the last hole at a charge of +1 is bound hardly more deeply, if at all, than one that traps itself in the perfect crystal, which gains 0.43 eV with its self-interaction avoided. So it may belong or pass to the host, and that charge may not be stable. HSE06 often makes so wide a gap too narrow, by a few tenths of an eV or, in the widest, by over 2 eV, so levels may lie further from one edge or both than is given, and one just inside the true gap may be missed."]}, "run_times": {"this_property": ["Our DFT code, r²SCAN single point, 2 runs (9 atoms): 11 s (3×3×3 k-mesh) and 23 s (5×5×5 k-mesh) on 4 vCPUs (Intel Xeon).", "Our DFT code, r²SCAN single point with band energies, 4 runs (9 atoms): from 13 s (4×4×4 k-mesh, bands at 4 k-points) to 30 s (3×3×3 k-mesh, bands at 36 k-points) on 4 vCPUs (Intel Xeon), summing to 1.7 min.", "Our DFT code, HSE06 single point with band energies (9 atoms, 3×3×3 k-mesh, bands at 4 k-points): 74 s on 16 vCPUs (Intel Xeon).", "Our DFT code, r²SCAN DFPT Γ-point phonons, permittivity and Born charges with their ground state (9 atoms, 4×4×4 k-mesh, further k-points of its own for the field's response): 75 s on 16 vCPUs (Intel Xeon).", "pydefect, finite-size charge corrections, 16 runs: 2 to 4 s each on 4 vCPUs, summing to 45 s.", "Its runs, timed or not, include those on the perfect crystal, and the semilocal search for the defect's structures."]}}